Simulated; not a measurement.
{"formula": "SrCa2Ir", "space_group": "Cmcm", "property": "orbital make-up of the electronic states", "method": {"name": "r²SCAN, with Löwdin's projections of the states", "program": "our DFT code", "known_error": "In our tests on 61 crystals, our DFT code and VASP agreed within 0.05 eV on a centre and 1 point on a share nine times in ten, but another choice of orbitals often changes a share by 10 to 60% of itself, and typically moves a centre by 0.1 eV, or by 0.3 for an early metal's d and 0.7 for a metal's p."}, "notes": ["Our DFT code projects the states on free atoms' orbitals, made orthogonal by Löwdin's method, and our own script averages over energy, so counts and shares are approximate.", "A shell's centre is the mean energy of the middle 80% of its filled states, over all its element's atoms, and its marks are the means around their 10% and 90% points. Its count includes its share of the bonds, so a formally empty shell has one too.", "Energies are from the Fermi level, and states are counted down to −12 eV. A shell may have gaps between its marks, so its centre is a mean and needn't be a level. Weight in a distant band can pull a mark far out, and the centre too.", "Densities of states are of both spins, and are converged to about 5%, except beside narrow peaks and in dips. Those at the Fermi level are averaged over about 0.1 eV, so beside a steep edge they take in its tail.", "The rest of the states lies in shells that aren't named, such as most elements' outer s, or in no orbital, as between the atoms. Most metals' empty p shells aren't projected on, so their neighbours' counts and shares take in part of that weight.", "The empty d shells of Sr and Ca are projected on for the shares, and not for the counts.", "The d shells of Sr and Ca are wide enough to take in part of the neighbours' states, so their weight at the Fermi level can be too high.", "These states are calculated without spin–orbit coupling, which would split Ir 5d."], "values": {"filled_shells": {"Ir 5d": {"electrons_per_atom": 8.9, "centre_eV": -1.8, "lower_mark_eV": -2.2, "upper_mark_eV": -1.3}}, "states_at_the_fermi_level_per_eV_per_atom": 0.55, "mean_states_per_eV_per_atom_in_ranges_from_the_fermi_level": {"−1.5 to 0 eV": 0.55, "−0.3 to 0 eV": 0.52, "0 to 0.3 eV": 0.56, "0 to 1.5 eV": 0.86}, "shares_at_the_fermi_level_percent": {"Ca 3d": 31, "Sr 4d": 26, "Ir 5d": 12, "the rest": 31}, "states_at_the_fermi_level_per_eV_per_atom_of_its_element": {"Sr 4d": 0.57, "Ca 3d": 0.34, "Ir 5d": 0.27}}, "structure": {"cell": {"a": 4.271, "b": 12.529, "c": 9.312}, "sites": [["Sr", "4c", 0, 0.0737, 0.25], ["Ca", "8f", 0, 0.3417, 0.0683], ["Ir", "4c", 0, 0.7522, 0.25]], "relaxed_in": "r²SCAN", "starting_structure": "a calculated one from the Alexandria database"}, "ground_state": {"method": "r²SCAN", "program": "our DFT code", "energy_above_hull_meV_per_atom": 26, "magnetic_order": "none"}, "notes_on_the_results": {"notes": ["Within 1.5 eV of the Fermi level the density of states, per eV and atom and averaged over about 0.1 eV, is highest (1.51) at the lower end of that range. Within 1.5 eV of the Fermi level it is lowest (0.26) at −0.50 eV."]}, "run_times": {"this_property": ["Our DFT code, r²SCAN single point with density of states, 2 runs (8 atoms, 324 k-points, 1,792-point k-mesh for the density of states): 29 to 31 s each on 16 vCPUs (AMD EPYC).", "Of these, the runs added for the analysis of the shells (methods run: r²SCAN) used 7.7 vCPU-minutes.", "Of these, the runs added for the analysis of the Fermi level (methods run: r²SCAN) used 8.3 vCPU-minutes.", "A calculation may also rest on runs that weren't added for it."]}}